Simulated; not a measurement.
{"formula": "LiNpSbS4", "space_group": "Imma", "property": "refractive index and optical absorption", "method": {"name": "r²SCAN+rVV10 by independent particles, moved to HSE06's gap, without excitons, local fields, phonons or spin–orbit coupling", "program": "dft", "known_error": "We have no test on magnets, and in our tests on 54 other crystals with direct gaps over 1.2 eV, it missed the refractive index measured below the gap by 3% on average."}, "notes": ["Spin–orbit coupling, which is left out, splits a partly filled f shell, and may change the gap and this spectrum markedly.", "The onsets share the error of HSE06's gap. We have no test on such magnets, and in our tests on four magnetic dioxides of actinides HSE06 missed the measured gap by 0.3 eV on average.", "The remaining notes are on the crystal's structure and ground state.", "A partly filled 5f shell has several states in r²SCAN, and a calculation can end in one that is up to 0.1 eV per atom above the lowest, with another gap and another ranking of the magnetic orders.", "The ground state's moments on neptunium are the spins alone, without the orbital moments that spin–orbit coupling brings. The real moments on neptunium, and their order, may be quite different, or they may vanish.", "r²SCAN puts the filled 5f levels of neptunium too high and the empty ones too low, so the real gap may be much wider than r²SCAN's.", "r²SCAN+rVV10 can choose the wrong magnetic order, or give one to a crystal that really has none."], "caution": "Some of these results are doubtful; see the notes after them.", "values": {"refractive_index_at_long_wavelengths": 2.69, "electronic_permittivity": 7.26, "refractive_index_at_589_nm": 2.92, "refractive_index_at_589_nm_by_polarisation": {"along a": 2.91, "along b": 2.92, "along c": 2.93}, "birefringence_at_long_wavelengths": 0.044, "birefringence_at_589_nm": 0.042, "abbe_number": null, "onset_of_direct_absorption_at_1_per_μm_eV": 1.72, "onset_above_band_gap_eV": 0.43, "onset_of_direct_absorption_at_10_per_μm_eV": 3.24, "direct_absorption_at_589_nm_per_μm": 3.7, "efficiency_of_an_ideal_solar_cell_0.5_μm_thick_by_direct_absorption_percent": 22.0}, "structure": {"cell": {"a": 7.751, "b": 7.979, "c": 11.247}, "sites": [["Li", "4e", 0, 0.25, 0.6272], ["Np", "4a", 0, 0, 0], ["Sb", "4c", 0.25, 0.25, 0.25], ["S", "8h", 0, 0.0076, 0.2373], ["S", "8i", 0.2372, 0.25, 0.007]], "relaxed_in": "r²SCAN+rVV10", "starting_structure": "a calculated one from the Alexandria database"}, "ground_state": {"method": "r²SCAN+rVV10", "program": "dft", "energy_above_hull_meV_per_atom": 44, "magnetic_order": "antiferromagnetic"}, "notes_on_the_results": {"notes": ["Every transition is moved up by 0.79 eV, which makes the least direct gap 1.32 eV, as in HSE06. The band gap in HSE06 is 1.30 eV, and without phonons nothing is absorbed between the two.", "The transition across r²SCAN+rVV10's least direct gap is forbidden or nearly so: its Kane energy 2|p|²/m is under 0.01 eV. The first transition at that point whose mean Kane energy is 1 eV or more lies 1.89 eV higher.", "Direct absorption that is under 1 per μm, but can still matter in a thick piece, begins at the least direct gap of 1.32 eV.", "Some polarisation reaches 1 per μm at 1.69 eV, and at 1.77 eV all of them do, a spread of 0.08 eV. By axis, it is first reached at 1.75 eV along a, 1.69 eV along b and 1.74 eV along c.", "Up to 8 eV, the mean ε₂, smoothed by 0.1 eV, has peaks of 10 at 4.2 eV and 11 at 5.9 eV.", "Light of 589 nm lies above the direct gap, so the index there is the real part of a complex one, which we haven't tested and which can change fast with the wavelength. The mean index rises by 0.0451 from 656 to 486 nm, for an Abbe number of 42.6, which doesn't count, since the crystal absorbs at or near those wavelengths.", "Sunlight (AM1.5G) offers 35.9 mA/cm² above the band gap of 1.30 eV, of which a film 500 nm thick on a mirror, with no reflection at its front, absorbs 24.1. With only the radiative loss of a perfect absorber with that gap, a film's efficiency would be 22.0%. That is as uncertain as the absorption near the edge.", "The shift exceeds the gap that it corrects, so the strength of the absorption near the edge is uncertain. Where that absorption is strong, the index is uncertain too, even at long wavelengths. In a magnet one shift for all transitions is crude, and those within an ion's own shell, which colour many such crystals, are missing. With Np, spin–orbit coupling could lower the edge by anything from almost nothing to about 1.2 eV, and no value from this spectrum is corrected for that. If p, d or f levels of Np and Sb form a band edge, spin–orbit coupling mixes them, which can brighten a weak or forbidden transition, though not one that parity forbids, and can shrink the spread between polarisations. r²SCAN+rVV10 misplaces the f levels of Np, so the transitions from or to them are unreliable.", "The order of its spins splits polarisations that the given structure makes alike, so the spread of the onsets is unsure, and the birefringence may owe something to that order."]}, "run_times": {"this_property": ["HSE06 single point with band energies, 2 runs (28 atoms, 15 k-points, bands at 6 k-points, spin-polarised): 9.2 to 18 min each on 32 vCPUs (Intel Xeon).", "PBEsol+U single point, 2 runs (28 atoms, 4 k-points, spin-polarised): 20 s to 3.4 min each on 4 vCPUs (Intel Xeon).", "PBEsol+U search for the lowest filling of the orbitals (28 atoms, 4 k-points, spin-polarised, light settings): 6.3 min on 4 vCPUs (Intel Xeon).", "r²SCAN+rVV10 single point with independent-particle optics, 2 runs (28 atoms, 64 k-points, spin-polarised): 11 min (1 k-point for the optics, 90 empty bands) and 61 min (175 empty bands, k·p interpolation between the k-points) on 16 vCPUs (Intel Xeon).", "Together these used 34 vCPU-hours."]}}